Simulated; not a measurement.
{"formula": "In3TaO7", "space_group": "P-1", "property": "band gap", "method": {"name": "HSE06, without phonons or spin–orbit coupling, but for the values that name the coupling", "program": "dft", "known_error": "In our tests on 25 oxides of early transition metals to which it gave 2 to 4 eV, HSE06 missed the measured gap, mostly an edge of absorption, by 0.4 eV on average, and was usually too wide."}, "notes": ["The change that spin–orbit coupling makes to the gap is from HSE06 made self-consistent with it."], "caution": "The crystal's structure or ground state is in some doubt; see the notes after the results.", "values": {"band_gap_eV": 3.1, "gap_type": "direct", "valence_top_at": "Γ", "conduction_bottom_at": "Γ", "least_direct_gap_eV": 3.1, "band_gap_with_spin_orbit_eV": 3.09, "least_direct_gap_with_spin_orbit_eV": 3.09}, "structure": {"cell": {"a": 6.223, "b": 6.208, "c": 7.402, "alpha": 89.04, "beta": 73.77, "gamma": 81.52}, "sites": [["In", "2i", 0.0059, 0.536, 0.2541], ["In", "2i", 0.4524, 0.2628, 0.8995], ["In", "2i", 0.468, 0.2737, 0.3813], ["Ta", "1a", 0, 0, 0], ["Ta", "1b", 0, 0, 0.5], ["O", "2i", 0.0533, 0.9033, 0.2358], ["O", "2i", 0.0576, 0.2922, 0.0301], ["O", "2i", 0.0913, 0.2907, 0.4412], ["O", "2i", 0.3195, 0.901, 0.4732], ["O", "2i", 0.3409, 0.4368, 0.6693], ["O", "2i", 0.3558, 0.4787, 0.1609], ["O", "2i", 0.3571, 0.933, 0.8883]], "relaxed_in": "r²SCAN", "starting_structure": "a calculated one from the Alexandria database"}, "ground_state": {"method": "r²SCAN", "program": "dft", "energy_above_hull_meV_per_atom": 99, "band_gap_eV": 2.16, "band_gap_with_spin_orbit_eV": 2.15, "magnetic_order": "none"}, "notes_on_the_results": {"notes": ["The remaining notes are on the crystal's structure and ground state.", "Learned potentials relaxed some other structures of this formula and put them higher, and DFT didn't calculate them, so one may still be lower."]}, "run_times": {"this_property": ["HSE06 single point with band energies (22 atoms, 45 k-points, bands at 9 k-points): 63 s on 16 vCPUs (AMD EPYC).", "HSE06 single point (22 atoms, 18 k-points): 17 s on 16 vCPUs (AMD EPYC).", "HSE06+SOC single point (22 atoms, 18 k-points): 2.0 min on 16 vCPUs (AMD EPYC).", "Together these used 54 vCPU-minutes."]}}